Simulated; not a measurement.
{"formula": "Ba2Fe2OSe2F2", "space_group": "I4/mmm", "property": "electric field gradients and quadrupole couplings", "method": {"name": "r²SCAN", "program": "dft", "known_error": "In our tests on 74 crystals, none a known magnet or with a U, 83 quadrupole couplings lay typically 10% from the measured ones, but small ones can be far off, and in four salts with nearly degenerate d orbitals Fe's Mössbauer splittings were mostly 1.6 to 3 times too large."}, "notes": ["The gradients are for atoms at rest. Vzz is the tensor's principal value of largest size. A coupling is the size of eQVzz/h, for the isotope's tabulated quadrupole moment Q (Stone, IAEA, INDC(NDS)-0833, 2021).", "The remaining notes are on the crystal's structure and ground state.", "r²SCAN can choose the wrong magnetic order, or give one to a crystal that really has none.", "r²SCAN puts the magnetic metals Cr, Fe and Co too low in energy beside many of their compounds, so this crystal's energy above the hull may be too high."], "caution": "The crystal's structure or ground state is in some doubt; see the notes after the results.", "structure": {"cell": {"a": 4.175, "c": 19.726}, "sites": [["Ba", "4e", 0, 0, 0.1695], ["Fe", "4c", 0, 0.5, 0], ["O", "2a", 0, 0, 0], ["Se", "4e", 0, 0, 0.4116], ["F", "4d", 0, 0.5, 0.25]], "relaxed_in": "r²SCAN", "starting_structure": "a measured one from the Crystallography Open Database"}, "values": {"sites": {"Ba": {"Vzz_1e21_V_per_m2": -1.78, "asymmetry": 0.04, "isotope": "137Ba", "quadrupole_coupling_size_MHz": 10.2, "highest_NQR_line_MHz": 5.09}, "Fe": {"Vzz_1e21_V_per_m2": 10.3, "asymmetry": 0.05}, "O": {"Vzz_1e21_V_per_m2": -5.16, "asymmetry": 0.06, "Vzz_axis": "along c", "isotope": "17O", "quadrupole_coupling_size_MHz": 3.19, "highest_NQR_line_MHz": 0.957}, "Se": {"Vzz_1e21_V_per_m2": -3.57, "asymmetry": 0.0}, "F": {"Vzz_1e21_V_per_m2": 1.18, "asymmetry": 0.0}}}, "ground_state": {"method": "r²SCAN", "program": "dft", "energy_above_hull_meV_per_atom": 31, "magnetic_order": "antiferromagnetic"}, "notes_on_the_results": {"notes": ["By Löwdin's projections, O's p orbital along the axis of Vzz holds 1.79 electrons, and the two across it 1.69 each on average. These counts move charge from anions to cations, so they compare only between sites with like neighbours, and to about 0.03 electron. In our tests an imbalance of under 0.2 electron followed the gradient poorly.", "The gradients are those of the magnetic state, whose order, uneven filling of the orbitals or slight distortion can give a site a gradient or an asymmetry that the structure's symmetry forbids. Where it makes a site's atoms differ, the largest is given. Vzz runs from −3.57 to −1.66 at Se. An NQR line leaves out the hyperfine field of that order, which would split it.", "The remaining notes are on the crystal's structure and ground state.", "Without a U, the gap in r²SCAN of a compound with moments on an open d shell can be several times too narrow."]}, "run_times": {"this_property": ["r²SCAN single point with electric field gradients (36 atoms, 98 k-points, spin-polarised): 56 s on 16 vCPUs (AMD EPYC).", "r²SCAN single point (36 atoms, 98 k-points, spin-polarised): 87 s on 16 vCPUs (AMD EPYC).", "Together these used 38 vCPU-minutes."]}}